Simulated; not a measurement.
{"formula": "Ba2BiInSe5", "space_group": "Cmc2_1", "property": "point defect", "of": {"defect": "Ba vacancy", "site": ["Ba", "4a", 0, 0.129, 0.3735]}, "method": {"name": "HSE06 supercell at one k-point, with the atoms held where r²SCAN+rVV10 left them after a search in PBEsol, and corrected for its size", "program": "VASP 6.6.1, with our DFT code for the band gap and the permittivities, and pydefect 0.10.1 for the correction", "known_error": "This sort of defect wasn't checked systematically, but donors' levels deeper than 0.1 eV were 0.3 eV from measured ones on average, and anion vacancies' 0.5 eV."}, "notes": ["Charges from +4 to −2 were calculated, in a supercell of 54 atoms whose images lie 11.5 Å apart. There, at one mean-value k-point, away from Γ, VASP relaxed 43 defect structures with PBEsol, and then, with r²SCAN+rVV10, the best at each charge that the defect held. A relaxation stops, often at its first step in the second functional, once it is predicted to gain under 4 meV more in the first or 8 meV in the second, and that gain is counted. One that runs out of steps may have up to 50 meV left. The size correction (after Kumagai and Oba) uses a static permittivity of 16 to 37 by axis. Of two sites it is on the one that is lowest at a charge of −2, by 0.02 eV in PBEsol. Its other charges were started only there, and on another site its levels may differ.", "At a charge of 0 or above, the vacancy's holes can bond the anions around it in many ways. So further starting structures brought those anions together, or moved one towards the empty site. The most promising new structures, if any, were also relaxed in r²SCAN+rVV10, and count where it finds them clearly lower. A still lower one isn't ruled out."], "caution": "Some of these results are doubtful; see the notes after them.", "structure": {"cell": {"a": 4.325, "b": 19.093, "c": 13.23}, "sites": [["Ba", "4a", 0, 0.1134, 0], ["Ba", "4a", 0, 0.129, 0.3735], ["Bi", "4a", 0, 0.2163, 0.6632], ["In", "4a", 0, 0.442, 0.2438], ["Se", "4a", 0, 0.045, 0.6322], ["Se", "4a", 0, 0.2847, 0.0177], ["Se", "4a", 0, 0.3125, 0.32], ["Se", "4a", 0, 0.3585, 0.6843], ["Se", "4a", 0, 0.4957, 0.914]], "relaxed_in": "r²SCAN+rVV10", "starting_structure": "a measured one from the Crystallography Open Database"}, "values": {"host_band_gap_eV": 1.78, "stable_charges": [2, 0, -2], "transition_levels": [{"charges": "+2/0", "above_valence_band_eV": 0.6, "below_conduction_band_eV": 1.18}, {"charges": "0/-2", "above_valence_band_eV": 0.6, "below_conduction_band_eV": 1.18}]}, "ground_state": {"method": "r²SCAN+rVV10", "program": "our DFT code", "energy_above_hull_meV_per_atom": 0, "magnetic_order": "none"}, "notes_on_the_results": {"notes": ["VASP then ran HSE06 on six of the defect's structures and on the perfect cell, with the atoms held. Those are the states that were stable in r²SCAN or might become so, and the hybrid hasn't tested any other charge. The valence-band top is the perfect cell's highest level, moved by r²SCAN's step from its k-point to the true top, and the gap of 1.8 eV is HSE06's by our DFT code. These values leave out spin–orbit coupling, which narrows the ground state's gap by 0.10 eV.", "As the Fermi level rises through the gap, the defect's charge goes from +2 to 0, then −2. (+2/0) lies 0.60 eV above the valence-band top and 1.18 eV below the conduction-band bottom. It takes more than one electron at once (negative U), and there the charge +1 lies 0.92 eV higher. (0/−2) lies 0.60 eV above the valence-band top and 1.18 eV below the conduction-band bottom. It takes more than one electron at once (negative U), and there the charge −1 lies 0.50 eV higher.", "Counting from the valence-band top, the study from r²SCAN+rVV10's energies, in the same gap, has (+2/−2) at 0.51 eV.", "At a charge of −2, its 8 nearest Se (at first 3.26 to 3.78 Å away) move by under 0.05 Å on average. At a charge of 0, one Se atom nearby moves 2.0 Å towards the site, and then has 1 Se at 2.39 Å and 1 In at 2.65 Å. At a charge of +2, one Se atom nearby moves 4.2 Å, into the empty site, and then has 4 Se at 2.59 to 2.79 Å.", "At a charge of +2 it has in effect become Se on Ba's site beside a vacancy of Se. No barrier to that change was calculated, so a plain vacancy may persist, with other levels. Only the nearest neighbours are listed, so longer bonds may be left out.", "The remaining notes are on the crystal's structure and ground state.", "Spin–orbit coupling narrows the gap in r²SCAN+rVV10 little, if at all. In our tests on such compounds of Pb, Bi or Po, that gap was typically 20 to 30% narrower than HSE06's, which may itself be too wide."]}, "run_times": {"this_property": ["Our DFT code, r²SCAN single point, 2 runs (18 atoms): 53 s (20 k-points) and 2.5 min (80 k-points) on 4 vCPUs (Intel Xeon).", "Our DFT code, r²SCAN single point with band energies (18 atoms, 20 k-points, bands at 48 k-points): 37 s on 16 vCPUs (AMD EPYC).", "Our DFT code, r²SCAN single point with band energies, 3 runs (18 atoms): from 70 s (20 k-points, bands at 6 k-points) to 82 s (60 k-points, bands at 4 k-points) on 4 vCPUs (Intel Xeon), summing to 3.9 min.", "Our DFT code, HSE06 single point with band energies (18 atoms, 24 k-points, bands at 1 k-point): 3.5 min on 32 vCPUs (AMD EPYC).", "Our DFT code, r²SCAN DFPT Γ-point phonons, permittivity and Born charges with their ground state (18 atoms, 40 k-points, further k-points of its own for the field's response): 18 min on 4 vCPUs (Intel Xeon 6975P-C).", "pydefect, finite-size charge corrections, 47 runs: 1 to 6 s each on 4 vCPUs, summing to 2.0 min.", "Its runs, timed or not, include those on the perfect crystal, and the semilocal search for the defect's structures."]}}